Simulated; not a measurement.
{"formula": "Zn3Al5", "space_group": "P4/mmm", "property": "surface energy and work function", "of": {"face": "(1 0 0)", "terminations": ["Al (out of Zn2Al2), with 2 Al (out of ZnAl3) at 1.41 Å, ZnAl2 (out of Zn2Al2) at 2.81 Å and ZnAl3 at 4.22 Å beneath it as cut", "Zn (out of Zn2Al2), with ZnAl (out of ZnAl3) at 1.41 Å, Zn2Al (out of Zn2Al2) at 2.81 Å and ZnAl3 at 4.22 Å beneath it as cut"]}, "method": {"name": "r²SCAN on a slab", "program": "dft", "known_error": "In our r²SCAN tests, work functions were 0.2 eV too low on average and up to 0.7 (37 faces of 16 crystals), and five elements' mean surface energies within 21% of measurement; compounds' are untested."}, "notes": ["The surface stress is rough: in our test on one face of a metal, it went from 0.8 to 1.9 N/m with the mesh and the thickness.", "The cut isn't flat, but goes round some atoms.", "The cut breaks 29.7 Al–Al (2.81 to 2.84 Å), 16.0 Zn–Zn (2.71 to 2.81 Å) and 9.2 Zn–Al (2.77 Å) bonds per nm², for the two new faces together.", "The slab's two sides differ, so its energy and stress are their means, and any pair of numbers is in the order of the terminations.", "The slab is bare and stoichiometric. A learned potential (PET-OMat) chose its cut and starting positions, from which r²SCAN relaxed it, with its middle held. A reconstruction may have been missed, and no other thickness was tried."], "values": {"mean_surface_energy_J_per_m2": 0.97, "work_function_eV": [4.06, 4.17], "mean_tensile_surface_stress_averaged_over_directions_N_per_m": 1.7, "outer_atoms_move_out_from_slab_middle_A": [{"Al": -0.17}, {"Zn": -0.34}]}, "structure": {"cell": {"a": 2.812, "c": 15.545}, "sites": [["Zn", "1a", 0, 0, 0], ["Zn", "2h", 0.5, 0.5, 0.1183], ["Al", "1b", 0, 0, 0.5], ["Al", "2g", 0, 0, 0.242], ["Al", "2h", 0.5, 0.5, 0.3721]], "relaxed_in": "r²SCAN", "starting_structure": "a calculated one from the Alexandria database", "slab": {"atoms": 32, "thickness_A": 11.2, "surface_cell": {"a": 2.81, "b": 15.55, "gamma": 90.0}}}, "ground_state": {"method": "r²SCAN", "program": "dft", "energy_above_hull_meV_per_atom": 17, "magnetic_order": "none"}, "notes_on_the_results": {"notes": ["Another cut of this face gives 0.98 J/m²."]}, "run_times": {"this_property": ["The learned potential PET-OMat, first guess at the structure, which DFT may not use (8 atoms): 12 s on 4 vCPUs (AMD EPYC).", "The learned potential PET-OMat, screening and relaxations of candidate slabs, 3 runs (at most 112 atoms): from 30 s (1 face) to 2.9 min (15 faces) on 16 vCPUs (AMD EPYC), summing to 4.3 min.", "r²SCAN relaxation in a fixed cell, 4 runs (cell with vacuum): from 24 s (16 atoms, 91 k-points, 4 steps) to 59 s (40 atoms, 26 k-points, 4 steps) on 16 vCPUs (Intel Xeon), summing to 3.0 min.", "r²SCAN relaxation in a fixed cell, 2 runs (8 atoms, 169 k-points, cell with vacuum): 17 s (4 steps) and 19 s (5 steps) on 4 vCPUs (Intel Xeon).", "r²SCAN single point, 6 runs: from 30 s (16 atoms, 1,000 k-points) to 1.7 min (40 atoms, 60 k-points, cell with vacuum) on 16 vCPUs (Intel Xeon), summing to 5.9 min.", "r²SCAN single point, 4 runs (8 atoms): from 19 s (400 k-points, cell with vacuum) to 40 s (1,920 k-points) on 4 vCPUs (Intel Xeon), summing to 1.7 min.", "Together these used 3.7 vCPU-hours.", "These runs were for 6 cuts of its faces together."]}}